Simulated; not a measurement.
{"formula": "Mg3Zn8In", "space_group": "P3m1", "property": "optical response and colour of a metal", "method": {"name": "r²SCAN", "program": "dft", "known_error": "In our tests on 21 metals, its reflectance near 633 nm missed the measured one by 4 percentage points in the median, but by 19 to 28 in copper, TiN and AuAl₂, and in an earlier test by 38 in VN."}, "notes": ["The spectrum is that of independent particles, without local fields or spin–orbit coupling. The free electrons' damping isn't calculated, but taken as 0.1 eV. The transitions between bands are smeared by 0.1 eV, and their lifetimes, which would smooth peaks and dips, are left out.", "A reflectance is a flat surface's at normal incidence, and the colour is that of its mirror reflection in daylight. They and ε are means over polarisations. The film is free-standing and has that mean ε, and the sunlight is AM1.5G. The sphere is far smaller than the wavelength, and a value for a range is a mean over photon energy.", "The lowest plasmon is taken as the first energy at which ε₁ rises through zero with an ε₂ under 2, or under 5 if that zero is sharp. The strongest peak of energy loss can lie far higher. Over 8 eV ε₁ often grazes zero, so the plasmon can be many eV wide, and another zero could have counted. Its energy hasn't been tested against measurement."], "structure": {"cell": {"a": 5.171, "c": 8.514}, "sites": [["Mg", "1a", 0, 0, 0], ["Mg", "1a", 0, 0, 0.3664], ["Mg", "1b", "1/3", "2/3", 0.4907], ["Zn", "1c", "2/3", "1/3", 0.4357], ["Zn", "1c", "2/3", "1/3", 0.9346], ["Zn", "3d", 0.4981, 0.5019, 0.1863], ["Zn", "3d", 0.8363, 0.1637, 0.6782], ["In", "1b", "1/3", "2/3", 0.8678]], "relaxed_in": "r²SCAN", "starting_structure": "a calculated one from the Alexandria database"}, "values": {"unscreened_plasma_energy_of_free_electrons_eV": 6.06, "least_unscreened_plasma_energy_over_polarisations_eV": 5.98, "polarisation_of_plasmon_and_onset": "none, as they are those of the mean ε", "lowest_plasmon_eV": 12.0, "interband_onset_eV": null, "reflectance_percent": {"450 nm": 83, "550 nm": 83, "633 nm": 81, "650 nm": 81}, "permittivity_at_633_nm": {"ε1": -35, "ε2": 34}, "interband_ε2": {"0.5 eV": 138, "0.75 eV": 134, "1 eV": 99, "1.25 eV": 65, "1.5 eV": 52, "2 eV": 32, "3 eV": 9.1, "5 eV": 1.6}, "plasmonic_quality_−ε1/ε2_at_633_nm": 1.0, "colour_CIELAB": {"L*": 93, "a*": -1, "b*": -1, "C*": 1}, "sunlight_absorbed_by_an_opaque_piece_percent": 18, "daylight_through_a_10_nm_film_percent": 10, "width_of_hyperbolic_range_eV": 0.0, "absorption_of_a_small_sphere_in_water_um2_per_um3": {"400 to 700 nm": 5.4, "700 to 1350 nm": 1.7}, "mean_interband_ε2_from_800_to_2500_nm": 96}, "ground_state": {"method": "r²SCAN", "program": "dft", "energy_above_hull_meV_per_atom": 29, "magnetic_order": "none"}, "notes_on_the_results": {"notes": ["The free electrons' plasma energy is 6.06 eV (6.1 across c and 6.0 along c). With the transitions between bands, the lowest plasmon lies at 12.00 eV, where the mean ε₁ rises through zero and ε₂, with the free electrons' part, is 0.51.", "The mean ε₂ of the transitions between bands is already over 1 at 0.3 eV, the lowest energy that is looked at, so no onset is given. A clear window, in which it stays under 1 just above the plasmon, is looked for only where the plasmon lies under 5 eV.", "The absorption of a small sphere of it in water has no strong, clear peak between 0.5 and 5 eV, but rises to 72 μm² per μm³ by 5 eV. The sphere's plasmon needs ε₁ near −3.5 and a small ε₂."]}, "run_times": {"this_property": ["r²SCAN single point with independent-particle optics (12 atoms, 375 k-points, 131 bands, k·p interpolation between the k-points): 2.0 min on 4 vCPUs (AMD EPYC)."]}}